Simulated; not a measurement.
{"formula": "Ba2Rh3", "space_group": "Fdd2", "property": "plasma frequency and Fermi velocity", "method": {"name": "r²SCAN", "program": "The DFT code and BoltzTraP2 26.3.1", "known_error": "In our tests on 28 metals, its plasma frequencies missed the measured ones by 13% in the median and were mostly too high, most of all in the magnets Fe and FeSn, at 1.7 and 2.6 times the measured."}, "notes": ["BoltzTraP2 interpolated the bands from 1066 irreducible k-points. The sums over the Fermi surface are at 300 K, without spin–orbit coupling. The plasma frequency is Drude's, unscreened. All electrons are taken to have one mean free path λ, which isn't calculated. Correlations that make electrons heavier are left out.", "These are the figures of the magnetic order that is given, and can change much with that order."], "caution": "The crystal's structure or ground state is in some doubt; see the notes after the results.", "values": {"plasma_frequency_eV": 2.26, "rms_fermi_velocity_1e5_m_per_s": 2.26, "resistivity_times_mean_free_path_1e-16_ohm_m2": 24.4, "lowest_plasma_frequency_eV": 1.41, "highest_plasma_frequency_eV": 2.8, "resistivity_times_mean_free_path_along_best_axis_1e-16_ohm_m2": 17.1, "resistivity_times_mean_free_path_along_worst_axis_1e-16_ohm_m2": 58.9, "spin_polarisation_of_current_percent": 9}, "structure": {"cell": {"a": 9.835, "b": 16.442, "c": 6.051}, "sites": [["Ba", "16b", 0.084, 0.2048, 0], ["Rh", "8a", 0, 0, 0.2707], ["Rh", "16b", 0.09, 0.1253, 0.4705]], "relaxed_in": "r²SCAN", "starting_structure": "a calculated one from the Alexandria database"}, "ground_state": {"method": "r²SCAN", "program": "dft", "energy_above_hull_meV_per_atom": 37, "magnetic_order": "ferromagnetic", "kind_of_order_is_decided_in_this_method": false}, "notes_on_the_results": {"notes": ["The plasma frequency is 2.80 eV along a, 2.35 along b and 1.41 along c, with a root mean square of 2.26.", "The resistivity times λ is 17.1 × 10⁻¹⁶ Ω m² along a, 21.1 along b and 58.9 along c, with a harmonic mean of 24.4.", "The mean plasma frequency is 1.67 eV for the majority spin and 1.53 eV for the minority spin, which add in squares. In these sums the two spins have 0.36 and 0.58 states per eV and atom, with root-mean-square velocities of 2.68 and 1.95 × 10⁵ m/s. With one relaxation time, the current's spin polarisation is 9%, in favour of the majority spin.", "The remaining notes are on the crystal's structure and ground state.", "The crystal lies 37 meV per atom above another structure of this formula, one from OQMD in space group Cmce.", "The magnetic order is undecided, since the lowest states are too close to rank with confidence. DFT often gives a metal weak moments that the real one lacks, so this one's may not be real."]}, "run_times": {"this_property": ["r²SCAN single point with band energies, 8 runs (10 atoms, 384 k-points, spin-polarised): from 38 s (bands at 66 k-points) to 3.5 min (bands at 533 k-points) on 16 vCPUs (Intel Xeon), summing to 16 min.", "BoltzTraP2, band interpolation and Boltzmann transport, 4 runs (10 atoms, 15 bands): from 4 s (66 irreducible k-points) to 9 s (1,066 irreducible k-points) on 4 vCPUs (Intel Xeon), summing to 23 s.", "Together these used 4.4 vCPU-hours."]}}